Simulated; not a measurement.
{"formula": "TiTaNbRh", "space_group": "P4mm", "property": "electric field gradients and quadrupole couplings", "method": {"name": "r²SCAN", "program": "dft", "known_error": "In our tests on 74 crystals, 83 quadrupole couplings of various elements lay typically 10% from the measured ones, and within 25% four times in five, though small ones can be far off."}, "notes": ["The gradients are for atoms at rest. Vzz is the tensor's principal value of largest size. A coupling is the size of eQVzz/h, for the isotope's tabulated quadrupole moment Q (Stone, IAEA, INDC(NDS)-0833, 2021).", "Spin–orbit coupling is left out, which can move the gradients at and beside Ta. In our tests it moved some heavy elements' by next to nothing, and Bi's in Bi₂Se₃ by over half."], "caution": "Some of these results are doubtful; see the notes after them.", "values": {"sites": {"Ti": {"Vzz_1e21_V_per_m2": 0.53, "asymmetry": 0.0, "isotope": "49Ti", "quadrupole_coupling_size_MHz": 3.17, "highest_NQR_line_MHz": 0.68}, "Ta": {"Vzz_1e21_V_per_m2": 2.98, "asymmetry": 0.0, "isotope": "181Ta", "quadrupole_coupling_size_MHz": 229, "highest_NQR_line_MHz": 49.0}, "Nb": {"Vzz_1e21_V_per_m2": 9.89, "asymmetry": 0.0, "Vzz_axis": "along c", "isotope": "93Nb", "quadrupole_coupling_size_MHz": 76.6, "highest_NQR_line_MHz": 12.8}, "Rh": {"Vzz_1e21_V_per_m2": -9.8, "asymmetry": 0.0}}}, "structure": {"cell": {"a": 3.192, "c": 6.457}, "sites": [["Ti", "1a", 0, 0, 0], ["Ta", "1a", 0, 0, 0.4891], ["Nb", "1b", 0.5, 0.5, 0.75], ["Rh", "1b", 0.5, 0.5, 0.2454]], "relaxed_in": "r²SCAN", "starting_structure": "a calculated one from the Alexandria database"}, "ground_state": {"method": "r²SCAN", "program": "dft", "energy_above_hull_meV_per_atom": 67, "magnetic_order": "none"}, "notes_on_the_results": {"notes": ["By Löwdin's projections, Nb's d orbitals hold 4.51 electrons, and dxy + dx²−y² − (dxz + dyz)/2 − dz² is +0.03, with z along the axis of Vzz. These counts move charge from anions to cations, so they compare only between sites with like neighbours, and to about 0.03 electron. A positive imbalance makes Vzz more positive, but uneven p orbitals, which aren't counted, often outweigh it.", "At Ti, Ta and Rh, a coarser mesh of k-points may change the gradient by up to a quarter, or by 0.04 × 10²¹ V/m² where it is small."]}, "run_times": {"this_property": ["r²SCAN single point with electric field gradients (4 atoms, 15,000 k-points): 24 s on 16 vCPUs (AMD EPYC).", "r²SCAN single point with electric field gradients (4 atoms, 5,832 k-points): 32 s on 4 vCPUs (AMD EPYC).", "r²SCAN single point (4 atoms, 3,150 k-points): 24 s on 4 vCPUs (AMD EPYC).", "Together these used 10 vCPU-minutes."]}}